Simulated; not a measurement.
{"formula": "BaEr2Te4", "space_group": "Pnma", "property": "refractive index and optical absorption", "method": {"name": "r²SCAN+rVV10 by independent particles, moved to HSE06's gap, without excitons, local fields, phonons or spin–orbit coupling", "program": "our DFT code", "known_error": "We have no test with 4f electrons held in the core, and in our tests on 54 other crystals with direct gaps over 1.2 eV, it missed the refractive index measured below the gap by 3% on average."}, "notes": ["If p, d or f levels of Te form a band edge, spin–orbit coupling mixes them, which can brighten a weak or forbidden transition, though not one that parity forbids, and can shrink the spread between polarisations. The 4f electrons of Er are held in the core, so every transition from or to them is missing, and the real crystal can absorb light below these onsets.", "The onsets share the error of HSE06's gap. In our tests on six semiconductors with 4f electrons in the core, HSE06's gap was narrower than the measured one, mostly an edge of absorption, by 0.35 eV on average and by up to 0.6.", "The remaining notes are on the crystal's structure and ground state.", "Er is calculated as trivalent, with its 4f electrons held in the core, so their moment and levels are left out. Its PAW file is pslibrary's, regenerated with an added f projector that was set by agreement with VASP.", "Without spin–orbit coupling, a narrow gap in r²SCAN+rVV10 of a compound of Sb, Te, Hg or Tl can be too wide as well as too narrow.", "With spin–orbit coupling a gap in r²SCAN+rVV10 is usually too narrow, so it needn't be nearer the real one than the gap without.", "The ground state's values with spin–orbit coupling are our DFT code's without it, plus the changes that VASP finds in r²SCAN, since our DFT code can't add it with our PAW files that hold 4f electrons in the core."], "caution": "Some of these results are doubtful; see the notes after them.", "structure": {"cell": {"a": 13.634, "b": 4.417, "c": 16.06}, "sites": [["Ba", "4c", 0.2381, 0.25, 0.1701], ["Er", "4c", 0.058, 0.25, 0.3905], ["Er", "4c", 0.0815, 0.25, 0.9037], ["Te", "4c", 0.091, 0.25, 0.5758], ["Te", "4c", 0.2959, 0.25, 0.8416], ["Te", "4c", 0.3736, 0.25, 0.5288], ["Te", "4c", 0.4722, 0.25, 0.2841]], "relaxed_in": "r²SCAN+rVV10", "starting_structure": "a measured one from the Crystallography Open Database"}, "values": {"refractive_index_at_long_wavelengths": 2.75, "electronic_permittivity": 7.58, "refractive_index_at_589_nm": 3.16, "refractive_index_at_589_nm_by_polarisation": {"along a": 3.08, "along b": 3.23, "along c": 3.16}, "birefringence_at_long_wavelengths": 0.062, "birefringence_at_589_nm": 0.153, "abbe_number": null, "onset_of_direct_absorption_at_1_per_μm_eV": 2.15, "onset_above_band_gap_eV": 0.81, "onset_of_direct_absorption_at_10_per_μm_eV": 2.75, "direct_absorption_at_589_nm_per_μm": 0.87, "efficiency_of_an_ideal_solar_cell_0.5_μm_thick_by_direct_absorption_percent": 13.4}, "ground_state": {"method": "r²SCAN+rVV10", "program": "our DFT code", "energy_above_hull_meV_per_atom": 0, "magnetic_order_without_4f_moments": "none"}, "notes_on_the_results": {"notes": ["Every transition is moved up by 0.31 eV, which makes the least direct gap 1.34 eV, as in HSE06. That is also its band gap.", "The transition across r²SCAN+rVV10's least direct gap, at Γ, is forbidden or nearly so: its Kane energy 2|p|²/m is under 0.01 eV. The first transition at that point whose mean Kane energy is 1 eV or more lies 0.90 eV higher.", "Direct absorption that is under 1 per μm, but can still matter in a thick piece, begins at the least direct gap of 1.34 eV.", "Some polarisation reaches 1 per μm at 1.94 eV, and at 2.20 eV all of them do, a spread of 0.26 eV. By axis, it is first reached at 2.12 eV along a, 2.20 eV along b and 1.94 eV along c.", "Up to 8 eV, the mean ε₂, smoothed by 0.1 eV, has peaks of 12 at 3.4 eV and 9.1 at 5.7 eV.", "Light of 589 nm lies above the direct gap, so the index there is the real part of a complex one, which we haven't tested and which can change fast with the wavelength. The mean index rises by 0.4036 from 656 to 486 nm, for an Abbe number of 5.4, which doesn't count, since the crystal absorbs at or near those wavelengths.", "Sunlight (AM1.5G) offers 35.1 mA/cm² above the band gap of 1.34 eV, of which a film 500 nm thick on a mirror, with no reflection at its front, absorbs 14.3. With only the radiative loss of a perfect absorber with that gap, a film's efficiency would be 13.4%.", "Spin–orbit coupling, which is left out, narrows the least direct gap by an estimated 0.23 eV, and may move the onsets by as much. The absorption at 589 nm could then be much stronger.", "The remaining notes are on the crystal's structure and ground state.", "The ground state's band edges weren't searched for again with spin–orbit coupling, so its gap with that may be too wide."]}, "run_times": {"this_property": ["Our DFT code, HSE06 single point with band energies (28 atoms, 6 k-points, bands at 4 k-points): 5.4 min on 32 vCPUs (AMD EPYC).", "Our DFT code, r²SCAN+rVV10 single point with independent-particle optics (28 atoms, 20 k-points, 10-point k-mesh for the optics, 417 bands, k·p interpolation between the k-points): 2.2 min on 16 vCPUs (AMD EPYC).", "Our DFT code, r²SCAN+rVV10 single point with independent-particle optics (28 atoms, 20 k-points, 1 k-point for the optics, 107 empty bands): 64 s on 16 vCPUs (AMD EPYC).", "Together these used 3.8 vCPU-hours."]}}